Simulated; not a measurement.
{"formula": "Sr2PdAuN", "space_group": "P4/mmm", "property": "magnetic ground state among collinear orders", "method": {"name": "r²SCAN", "program": "dft", "known_error": "On metals with no moment on V to Ni or in an f shell in our tests, it told rightly whether a magnet has a net moment or is an antiferromagnet in 4 of 7, gave moments to 7 of 18 that have no magnetic order, and made weak magnets' moments several times too large. Its competing phases and elements may have used any of our builds. Put on one zero, their energies agreed within 0.13 meV per atom in nine of ten, but about one magnetic run in fifty ended in another state."}, "notes": ["The moments are spins alone, and a site's is that within a sphere whose radius is about 0.4 of its atom's shortest bond.", "The values with spin–orbit coupling rest on a further run, with no atom moved and the spins started along c. All the others leave it out."], "caution": "Some of these results are doubtful; see the notes after them.", "values": {"magnetic_order": "antiferromagnetic", "kind_of_order_is_decided_in_this_method": false, "net_moment_μB_per_formula_unit": 0.0, "site_moments_μB": {"Pd": [0.21, -0.21], "N": [0.23, -0.23]}, "with_spin_orbit": {"sizes_of_spin_moments_μB": {"Pd": 0.16, "N": 0.18}}, "without_it_on_the_same_k_points": {"sizes_of_spin_moments_μB": {"Pd": 0.15, "N": 0.17}}, "list_of_orders": [{"order": "the ground state's order (spins opposed in all of the Pd–Pd pairs at 5.30 Å)", "energy_meV_per_magnetic_atom": -4.1}, {"order": "no moments", "energy_meV_per_magnetic_atom": 0}]}, "structure": {"cell": {"a": 5.284, "c": 3.97}, "sites": [["Sr", "2e", 0, 0.5, 0.5], ["Pd", "1a", 0, 0, 0], ["Au", "1c", 0.5, 0.5, 0], ["N", "1b", 0, 0, 0.5]], "relaxed_in": "r²SCAN", "starting_structure": "a calculated one from the Alexandria database"}, "ground_state": {"method": "r²SCAN", "program": "dft", "energy_above_hull_meV_per_atom": 55}, "notes_on_the_results": {"notes": ["By their coarse meshes of k-points, the list's energies can be several meV off.", "The magnetic order is undecided, since the lowest states are too close to rank with confidence. The values are for one of them. Spins are parallel out to 3.97 Å, and opposed in all of the Pd–Pd pairs at 5.28 Å and in all at 6.61 Å. The spins form alternating (110) layers, 3.7 Å apart. The pairs that N bridges at over 140° are Pd–N–Pd at 3.97 Å (180°), all parallel. Only some starts reach its moments, and DFT often gives such a metal moments that the real one lacks, so this one's may not be real.", "This is the lowest state found from eight collinear starts. The list's distances and energies, per Pd, are from rougher runs with fewer k-points, on the structure relaxed from parallel spins. With the two compared states relaxed and with the full k-points, this state lies 1.3 meV per Pd below the state without moments."]}}